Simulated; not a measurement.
{"formula": "CaLa4Y", "space_group": "P4/mmm", "property": "plasma frequency and Fermi velocity", "method": {"name": "r²SCAN", "program": "The DFT code and BoltzTraP2 26.3.1", "known_error": "In our tests on 28 metals, its plasma frequencies missed the measured ones by 13% in the median and were mostly too high, most of all in the magnets Fe and FeSn, at 1.7 and 2.6 times the measured."}, "notes": ["BoltzTraP2 interpolated the bands from 819 irreducible k-points. The sums over the Fermi surface are at 300 K, without spin–orbit coupling. The plasma frequency is Drude's, unscreened. All electrons are taken to have one mean free path λ, which isn't calculated. Correlations that make electrons heavier are left out.", "These are the figures of the magnetic order that is given, and can change much with that order.", "The remaining notes are on the crystal's structure and ground state.", "r²SCAN can give a metal moments that are too large, or that the real one lacks, and can choose the wrong order."], "values": {"plasma_frequency_eV": 2.52, "rms_fermi_velocity_1e5_m_per_s": 2.92, "resistivity_times_mean_free_path_1e-16_ohm_m2": 24.1, "lowest_plasma_frequency_eV": 1.18, "highest_plasma_frequency_eV": 2.97, "resistivity_times_mean_free_path_along_best_axis_1e-16_ohm_m2": 17.5, "resistivity_times_mean_free_path_along_worst_axis_1e-16_ohm_m2": 96.0}, "structure": {"cell": {"a": 3.775, "c": 16.091}, "sites": [["Ca", "1a", 0, 0, 0], ["La", "2g", 0, 0, 0.3384], ["La", "2h", 0.5, 0.5, 0.1819], ["Y", "1d", 0.5, 0.5, 0.5]], "relaxed_in": "r²SCAN", "starting_structure": "a calculated one from the Alexandria database"}, "ground_state": {"method": "r²SCAN", "program": "dft", "energy_above_hull_meV_per_atom": 25, "magnetic_order": "antiferromagnetic"}, "notes_on_the_results": {"notes": ["The plasma frequency is 2.97 eV in the ab plane and 1.18 along c, with a root mean square of 2.52. On their own k-mesh, these sums have 1.09 states per eV and atom at the Fermi level.", "The resistivity times λ is 17.5 × 10⁻¹⁶ Ω m² in the ab plane and 96.0 along c, with a harmonic mean of 24.1."]}, "run_times": {"this_property": ["r²SCAN single point with band energies, 10 runs (12 atoms, 196 k-points, spin-polarised): from 34 s (bands at 28 k-points) to 2.8 min (bands at 320 k-points) on 16 vCPUs (AMD EPYC), summing to 17 min.", "BoltzTraP2, band interpolation and Boltzmann transport, 5 runs (12 atoms, 30 bands): from 5 s (28 irreducible k-points) to 18 s (819 irreducible k-points) on 4 vCPUs (AMD EPYC), summing to 43 s.", "Together these used 4.5 vCPU-hours."]}}